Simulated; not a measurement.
{"fragment": "CF3CO", "formula": "C2OF3", "covered_by": "CO*, 4 in the cell, or 4.0 a nm²", "face": "Rh(111)", "about": "Part of a network of reactions for the thermal atomic layer deposition of Rh on itself. The slab was cut from the crystal at rev-vdW-DF2's lattice (a = 3.811 Å), and is 6.6 Å thick, with its lowest 50% of atoms held. In rev-vdW-DF2's tests of this slab with Cl, CO and an adatom, a finer k-mesh than the energies' moved an energy of adsorption by up to 0.01 eV (0.6%), a wider cell (where the site was the same) by 0.04 eV (2.1%), and more held layers by 0.06 eV (3.0%), where the percentages are of those energies' mean size. The clean slab has no moment in rev-vdW-DF2, but r²SCAN+rVV10 has a magnetic state that is 3 meV an atom lower, which isn't used.", "method": "Plane-wave PAW DFT in our DFT code. rev-vdW-DF2 made the structures and vibrations, from starts that learned potentials proposed, and r²SCAN+rVV10, optB88-vdW and RPBE are single points on those structures. optB88-vdW is close kin to rev-vdW-DF2, so their agreement shows little. RPBE has no dispersion, so it binds large fragments too weakly, to the slab and to each other. A star marks what is adsorbed. Energies are electronic, with no zero-point energy unless they say so. PET-MAD ran with D3 dispersion. The slab is Rh64, with its lowest 32 atoms held, in a cell of 1.01 nm² by 25 Å, with a dipole correction. Its k-mesh is 2×2 shifted for structures and 3×3 shifted for energies, which are extrapolated from a Gaussian smearing of 0.2 eV. Each energy had a search for lower electronic states. rev-vdW-DF2's also tested for a magnet, and the other methods have spin only where it found one. In a bond or a structure the slab's atoms are marked (s) and the layer's (l), and z is from the slab's highest atom under the layer alone. Atoms count as bonded within 1.22 times the sum of their covalent radii plus 0.1 Å, and hollows of different stacking aren't told apart. Wavenumbers are with the slab held still, so by the reduced mass the stretch of a bond to one of its atoms is too low, by up to about half where that atom is much the lighter. The layer is held still too, so the stretch of a heavy atom's bond to one of its light atoms can be several times too low. The layer's copies are spectators, and whatever the equation names is added to them. Every structure has that same count, which stay whole on the slab but are arranged anew, and its energy is taken against the layer alone, as its own search arranged it, which needn't be the lowest way. What is added can squeeze the spectators into the rest of a small cell, which can cost more than on a wide face at this coverage. Only a metal atom that is added, bare or in a complex, may bond to spectators, and not if one of its ligands is their like. Any other bond to one counts as another species, and so as another step. Whether such a layer would form, or last at a process's temperature, isn't tested here.", "the_layer_alone_in_rev-vdW-DF2": {"copies_by_their_bonds": {"C to 3 Rh": 4}}, "known_errors": ["Against 9 binding energies of H, O and small molecules on Ru, Rh and Ir, derived from measurements, the mean absolute error was 0.33 eV (29% of the mean size) in rev-vdW-DF2, 0.49 (43%) in r²SCAN+rVV10, 0.33 (29%) in optB88-vdW and 0.29 (25%) in RPBE. In rev-vdW-DF2, all of them were too strong. RPBE's error is mostly that of NH₃ and two alkanes, which it binds too weakly or not at all. In rev-vdW-DF2, 7 differences between them of over 0.2 eV (0.61 on average) were 25% off, and 100% had the right sign. So rev-vdW-DF2 missed our pass mark (0.2 eV and 25%, with differences under 50% off and 85% right in sign). Trends between faces are barely tested. No measured case had a halogen, a precursor or a large ligand, or was on Mo or a compound.", "That check is of clean faces. Among spectators only two values were checked, water's binding among O on Ru and CO's barrier to burning among O on Rh (with 0.44 of a layer, against the measured 0.5), and the mean absolute error was 0.18 eV (20% of the mean size) in rev-vdW-DF2, 0.33 (37%) in r²SCAN+rVV10, 0.18 (21%) in optB88-vdW and 0.27 (30%) in RPBE. These are too few for a pass.", "A lower arrangement may exist. A fragment that is no step's reactant has seldom had such a start.", "Of 161 random states and tops on covered faces, a search twice as long from another seed found one lower by over 0.1 eV for 29 (18%), by 1.12 eV at most, and only a higher one for 25. It found one for 1 of the 2 that had none.", "In 14 random cases with no spin in the narrower cells, VASP's r²SCAN+rVV10 gave the saddles' heights over their two ends within 0.008 eV of this program's on average (1.0% of their mean size), and 0.04 eV at worst."], "search": "The learned potential PET-MAD relaxed 72 starts, and then 32 changes to the lowest. Some were set aside, as it bonded to a spectator (9 starts); it broke up (1 start). Another learned potential relaxed the lowest again. DFT relaxed 5 of the proposed structures.", "reaction": "H2O(g) + 2 CH4(g) + 3 HF(g) → CF3CO* + 6.5 H2(g)", "its_energy_eV": {"covered": {"rev-vdW-DF2": 3.71, "r²SCAN+rVV10": 3.78, "optB88-vdW": 3.54, "RPBE": 5.32, "range": "1.78 eV, 44% of their mean size (0.24 eV without RPBE)", "signs": "agree"}, "clean": {"rev-vdW-DF2": 3.63, "r²SCAN+rVV10": 3.69, "optB88-vdW": 3.49, "RPBE": 5.1}}, "rise_from_the_clean_face_eV": {"rev-vdW-DF2": 0.08, "r²SCAN+rVV10": 0.09, "optB88-vdW": 0.05, "RPBE": 0.22, "range": "0.17 eV, 155% of their mean size (0.04 eV without RPBE)", "signs": "agree"}, "in_rev-vdW-DF2": {"bonded": "O to 1 Rh; C to 2 Rh", "bonded_on_the_clean_face": "O to 1 Rh; C to 2 Rh", "bonds_to_the_slab_Å": {"O1–Rh(s)": [2.06], "C2–Rh(s)": [2.08, 2.1]}, "own_bonds_Å": {"O1–C2": 1.3, "C2–C3": 1.55, "C3–F4": 1.37, "C3–F5": 1.34, "C3–F6": 1.34}, "bader_charge_e": -0.47, "bader_charges_e": {"O1": -0.95, "C2": 0.55, "C3": 1.78, "F4": -0.63, "F5": -0.61, "F6": -0.61}, "work_function_eV": {"the_layer_alone": 6.57, "with_it": 6.66}, "wavenumbers_cm-1": "34 58 74 157 160 207 224 383 427 463 543 550 688 861 1052 1116 1151 1230", "to_the_nearest_spectators_Å": ["F4–O(l) 3.37", "F5–O(l) 3.40", "F5–O(l) 3.53"], "structure_Å": "O1 0.00 0.00 1.89; C2 1.10 0.62 1.58; C3 1.88 1.07 2.84; F4 3.03 1.74 2.52; F5 1.13 1.91 3.58; F6 2.22 0.01 3.60; Rh(s) -0.64 -0.38 -0.03; Rh(s) 2.09 -0.36 0.02; Rh(s) 0.77 1.94 0.01; O(l) 6.12 0.41 2.54; O(l) 0.86 5.15 2.58; O(l) -1.95 3.37 2.65"}, "run_times": ["a search for a fragment's layers with the learned potential PET-MAD (104 atoms): 1,546 s on 16 vCPUs (AMD EPYC).", "anneals by molecular dynamics, and relaxations with a learned potential, and not DFT (72 atoms): 79 s on one shared H100.", "relaxations with a learned potential, and not DFT, 2 runs (72 to 78 atoms): 1 to 2 s each on one shared H100.", "rev-vdW-DF2 relaxation of a slab in our DFT code, 9 runs (72 to 78 atoms): 45 to 416 s each on 16 vCPUs (AMD EPYC, Intel Xeon).", "rev-vdW-DF2 single point on a slab in our DFT code, with a search for lower electronic states, 4 runs (72 to 78 atoms): 24 to 1,043 s each on 16 vCPUs (AMD EPYC, Intel Xeon).", "a search for a fragment's poses with the learned potential PET-MAD (70 atoms): 527 s on 16 vCPUs (AMD EPYC).", "a search for a fragment's poses among spectators with the learned potential PET-MAD (78 atoms): 396 s on 16 vCPUs (AMD EPYC).", "r²SCAN+rVV10 single point on a slab in our DFT code, with a search for lower electronic states, 2 runs (72 to 78 atoms): 129 to 784 s each on 16 vCPUs (AMD EPYC, Intel Xeon).", "optB88-vdW single point on a slab in our DFT code, with a search for lower electronic states, 2 runs (72 to 78 atoms): 48 to 54 s each on 16 vCPUs (AMD EPYC).", "RPBE single point on a slab in our DFT code, with a search for lower electronic states, 2 runs (72 to 78 atoms): 36 to 165 s each on 16 vCPUs (AMD EPYC, Intel Xeon).", "rev-vdW-DF2 force constants of an adsorbate by finite differences in our DFT code (78 atoms): 546 s on 16 vCPUs (AMD EPYC)."]}